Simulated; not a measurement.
{"formula": "Sc3Pd12Al", "space_group": "P4/mmm", "property": "orbital make-up of the electronic states", "method": {"name": "r²SCAN, with Löwdin's projections of the states", "program": "our DFT code", "known_error": "In our tests on 61 crystals, our DFT code and VASP agreed within 0.05 eV on a centre and 1 point on a share nine times in ten, but another choice of orbitals often changes a share by 10 to 60% of itself, and typically moves a centre by 0.1 eV, or by 0.3 for an early metal's d and 0.7 for a metal's p."}, "notes": ["Our DFT code projects the states on free atoms' orbitals, made orthogonal by Löwdin's method, and our own script averages over energy, so counts and shares are approximate.", "A shell's centre is the mean energy of the middle 80% of its filled states, over all its element's atoms, and its marks are the means around their 10% and 90% points. Its count includes its share of the bonds, so a formally empty shell has one too.", "Energies are from the Fermi level, and states are counted down to −12 eV, or −17 for Sc 3d and Al 3p. A shell may have gaps between its marks, so its centre is a mean and needn't be a level. Weight in a distant band can pull a mark far out, and the centre too.", "Densities of states are of both spins, and are converged to about 5%, except beside narrow peaks and in dips. Those at the Fermi level are averaged over about 0.1 eV, so beside a steep edge they take in its tail.", "The rest of the states lies in shells that aren't named, such as most elements' outer s, or in no orbital, as between the atoms. Most metals' empty p shells aren't projected on, so their neighbours' counts and shares take in part of that weight.", "The d shell of Sc is wide enough to take in part of the neighbours' states, so its weight in the filled states and at the Fermi level can be too high."], "values": {"filled_shells": {"Sc 3d": {"electrons_per_atom": 1.7, "centre_eV": -2.57, "lower_mark_eV": -4.6, "upper_mark_eV": -0.4}, "Pd 4d": {"electrons_per_atom": 9.3, "centre_eV": -2.76, "lower_mark_eV": -4.5, "upper_mark_eV": -0.9}, "Al 3p": {"electrons_per_atom": 1.9, "centre_eV": -3.94, "lower_mark_eV": -5.6, "upper_mark_eV": -1.2}}, "states_at_the_fermi_level_per_eV_per_atom": 0.63, "mean_states_per_eV_per_atom_in_ranges_from_the_fermi_level": {"−1.5 to 0 eV": 1.07, "−0.3 to 0 eV": 0.87, "0 to 0.3 eV": 0.41, "0 to 1.5 eV": 0.19}, "shares_at_the_fermi_level_percent": {"Pd 4d": 67, "Sc 3d": 11, "Al 3p": 2, "the rest": 20}, "states_at_the_fermi_level_per_eV_per_atom_of_its_element": {"Sc 3d": 0.38, "Pd 4d": 0.56, "Al 3p": 0.18}}, "structure": {"cell": {"a": 3.962, "c": 15.692}, "sites": [["Sc", "1a", 0, 0, 0], ["Sc", "2g", 0, 0, 0.2543], ["Pd", "1c", 0.5, 0.5, 0], ["Pd", "1d", 0.5, 0.5, 0.5], ["Pd", "2h", 0.5, 0.5, 0.2539], ["Pd", "4i", 0, 0.5, 0.1269], ["Pd", "4i", 0, 0.5, 0.3816], ["Al", "1b", 0, 0, 0.5]], "relaxed_in": "r²SCAN", "starting_structure": "a calculated one from the Alexandria database"}, "ground_state": {"method": "r²SCAN", "program": "our DFT code", "energy_above_hull_meV_per_atom": 11, "magnetic_order": "none"}, "notes_on_the_results": {"notes": ["Within 1.5 eV of the Fermi level the density of states, per eV and atom and averaged over about 0.1 eV, is highest (1.84) at the lower end of that range. Within 1.5 eV of the Fermi level it is lowest (0.11) at +1.15 eV."]}, "run_times": {"this_property": ["Our DFT code, r²SCAN single point with density of states (16 atoms, 243 k-points, 1,445-point k-mesh for the density of states): 26 s on 16 vCPUs (AMD EPYC)."]}}